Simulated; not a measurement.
{"formula": "Ba8Sn2Ge", "space_group": "C2/m", "property": "relaxed structure and formation energy", "method": {"name": "r²SCAN", "program": "dft", "known_error": "On alloys and other crystals with few anions or none in our tests, it missed measured formation enthalpies by 0.05 eV per atom and volumes by 1.5% on average. Its competing phases and elements may have used any of our builds. Put on one zero, their energies agreed within 0.13 meV per atom in nine of ten, but about one magnetic run in fifty ended in another state."}, "notes": ["A learned potential took the relaxation's first steps, and DFT finished it. No distortion of lower symmetry was looked for, except any that an order of spins or orbitals brings, so the crystal may be unstable against one.", "The values with spin–orbit coupling rest on a further run, with no atom moved and the spins started along c. All the others leave it out.", "The hull is built from a list of measured and predicted phases of these elements, in the same method. Most of those were relaxed by a learned potential and then loosely by DFT, which in a few left the potential's cell as it was.", "The states at the Fermi level are averaged over about 0.1 eV.", "A label such as Ba1 counts that element's sites, in the structure's order.", "The formation energy is relative to bcc Ba, grey Sn and diamond Ge.", "Our list of phases has no other structure of this formula, so none was compared.", "r²SCAN puts grey tin, the reference for Sn, about 0.1 eV per atom too far below white tin, the metal (against the real difference in Mehl et al., arXiv:2010.07168). So a metal's formation energy can be about 0.1 eV too high for each Sn atom, as our fit to measured intermetallics also finds, with a wide scatter. That changes its energy above the hull only where elemental Sn is a competing phase."], "caution": "Some of these results are doubtful; see the notes after them.", "values": {"formation_energy_eV_per_atom": -0.527, "energy_above_hull_meV_per_atom": 66, "cohesive_energy_eV_per_atom": 2.95, "band_gap_eV": 0.0, "states_at_fermi_level_per_eV_per_atom": 0.41, "unenhanced_sommerfeld_coefficient_mJ_per_K2_per_mol_of_atoms": 0.97, "density_g_per_cm3": 4.67, "volume_Å3_per_atom": 45.52, "magnetic_order": "ferromagnetic", "kind_of_order_is_decided_in_this_method": false, "net_moment_μB_per_formula_unit": 3.83, "formation_energy_with_spin_orbit_eV_per_atom": -0.529, "band_gap_with_spin_orbit_eV": 0.0, "states_at_fermi_level_with_spin_orbit_per_eV_per_atom": 0.4, "dimensions_of_bonding": 3, "is_polar": false, "nearest_neighbours_Å": {"Ba–Ge": 3.4, "Ba–Sn": 3.58}, "neighbours": {"Ba1": "1 Ge at 3.50 Å, 2 Sn at 3.89 Å and 8 Ba at 4.06 to 4.48 Å", "Ba2": "3 Sn (2 at 3.62 and 1 at 3.82 Å), 1 Ge at 3.64 Å and 7 Ba at 3.97 to 4.36 Å", "Ba3": "3 Sn (1 at 3.58 and 2 at 3.74 Å) and 8 Ba at 3.97 to 4.40 Å", "Ba4": "2 Ge at 3.40 Å, 5 Ba (1 at 3.63, 2 at 4.03 and 2 at 4.06 Å) and 1 Sn at 3.66 Å", "Sn": "9 Ba at 3.58 to 3.89 Å [1 more Ba at 4.61 Å]", "Ge": "8 Ba (4 at 3.40, 2 at 3.50 and 2 at 3.64 Å) [cube]"}, "lowest_mixture_of_other_formulas": [{"formula": "Ba2Sn", "space_group": "Pnma", "share_of_atoms": 0.545, "formation_energy_eV_per_atom": -0.769, "structure_is_from": "the Materials Project"}, {"formula": "Ba2Ge", "space_group": "Pnma", "share_of_atoms": 0.273, "formation_energy_eV_per_atom": -0.64, "structure_is_from": "the Materials Project"}, {"formula": "Ba", "share_of_atoms": 0.182}], "energy_above_that_mixture_meV_per_atom": 66}, "structure": {"cell": {"a": 22.668, "b": 5.753, "c": 7.992, "beta": 106.1}, "sites": [["Ba", "4i", 0.0897, 0, 0.4334], ["Ba", "4i", 0.1578, 0, 0.9735], ["Ba", "4i", 0.28, 0, 0.6809], ["Ba", "4i", 0.4701, 0, 0.1885], ["Sn", "4i", 0.3204, 0, 0.2787], ["Ge", "2a", 0, 0, 0]], "relaxed_in": "r²SCAN", "before_relaxation": {"source": "a calculated one from the Alexandria database", "space_group": "C2/m", "cell": {"a": 21.956, "b": 5.852, "c": 8.043, "beta": 105.3}, "sites": [["Ba", "4i", 0.0919, 0, 0.4237], ["Ba", "4i", 0.1558, 0, 0.956], ["Ba", "4i", 0.2857, 0, 0.6954], ["Ba", "4i", 0.4718, 0, 0.2029], ["Sn", "4i", 0.3137, 0, 0.2793], ["Ge", "2a", 0, 0, 0]]}}, "notes_on_the_results": {"notes": ["The magnetic order is undecided, since the lowest states are too close to rank with confidence. DFT often gives a metal weak moments that the real one lacks, so this one's may not be real."]}, "run_times": {"relaxation_and_ground_state": ["The learned potential PET-MAD, first guess at the structure, which DFT may not use (11 atoms): 13 s on 4 vCPUs (AMD EPYC).", "r²SCAN single point, 2 runs (11 atoms): 19 s (72 k-points, light settings) and 22 s (24 k-points, spin-polarised) on 4 vCPUs (AMD EPYC).", "r²SCAN single point, 15 runs (spin-polarised, light settings): from 11 s (11 atoms, 96 k-points) to 86 s (44 atoms, 24 k-points) on 16 vCPUs (AMD EPYC), summing to 7.1 min.", "r²SCAN relaxation, 4 runs (spin-polarised): from 35 s (11 atoms, 200 k-points, 2 steps) to 99 s (22 atoms, 120 k-points, 5 steps) on 16 vCPUs (AMD EPYC), summing to 3.7 min.", "r²SCAN single point with band energies, 2 runs (11 atoms, 240 k-points, spin-polarised): 41 s (bands at 12 k-points) and 56 s (bands at 156 k-points) on 16 vCPUs (AMD EPYC).", "r²SCAN single point with density of states (11 atoms, 36 k-points, 288-point k-mesh for the density of states, spin-polarised): 22 s on 16 vCPUs (AMD EPYC).", "r²SCAN+SOC single point with density of states (11 atoms, 36 k-points, 288-point k-mesh for the density of states): 90 s on 16 vCPUs (AMD EPYC).", "Together these used 3.9 vCPU-hours."]}}